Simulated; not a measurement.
{"formula": "C16H14N4NiO6S4", "space_group": "P-1", "property": "effective masses", "method": {"name": "r²SCAN+rVV10 without spin–orbit coupling or phonons, as the bare bands' conductivity masses, averaged over each edge's carriers at 300 K", "program": "The DFT code and BoltzTraP2 26.3.1"}, "notes": ["A carrier's mass is the harmonic mean over directions.", "The distance to the next band is the least at one k-point, among the states within 0.1 eV of the edge.", "A density-of-states mass gives the effective density of states at 300 K, and can lie under the conductivity mass where a band isn't parabolic.", "Values are capped at 50 mₑ. A heavier mass is only rough, and the interpolation's noise can make it far too light.", "Coordinates of k are in the reciprocal axes of the conventional cell."], "caution": "Some of these results are doubtful; see the notes after them.", "values": {"electron_mass_mₑ": 3.3, "electron_masses_by_direction_mₑ": {"at 7° from the normal to the bc plane": 1.5, "at 14° from the normal to the ac plane": 6.6, "at 10° from c": 13}, "electron_density_of_states_mass_mₑ": 4.4, "effective_density_of_conduction_states_at_300_K_per_cm3": 2.3e+20, "conduction_bottom_at": "zone-boundary point k = (0.5, −0.5, 0)", "distance_to_the_next_conduction_band_eV": 0.02, "hole_mass_mₑ": 19, "hole_masses_by_direction_mₑ": {"at 4° from a": 7.0, "at 3° from b": "over 50", "normal to the ab plane": "over 50"}, "hole_density_of_states_mass_mₑ": 11, "effective_density_of_valence_states_at_300_K_per_cm3": 9.4e+20, "valence_top_at": "zone-boundary point k = (0, 0, 0.5)", "distance_to_the_next_valence_band_eV": 0.03}, "structure": {"cell": {"a": 5.427, "b": 7.885, "c": 11.814, "alpha": 107.16, "beta": 98.56, "gamma": 91.28}, "sites": [["Ni", "1a", 0, 0, 0], ["C", "2i", 0.127, 0.5166, 0.366], ["C", "2i", 0.1494, 0.5815, 0.1857], ["C", "2i", 0.3145, 0.1632, 0.5794], ["C", "2i", 0.3361, 0.6286, 0.4234], ["C", "2i", 0.361, 0.6931, 0.2381], ["C", "2i", 0.4536, 0.7194, 0.3589], ["C", "2i", 0.46, 0.2158, 0.1808], ["C", "2i", 0.4836, 0.254, 0.0627], ["O", "2i", 0.179, 0.1981, 0.4963], ["O", "2i", 0.3345, 0.6529, 0.9406], ["O", "2i", 0.379, 0.7156, 0.7311], ["N", "2i", 0.0387, 0.4991, 0.2508], ["N", "2i", 0.2663, 0.0271, 0.62], ["H", "2i", 0.0279, 0.4363, 0.4068], ["H", "2i", 0.0646, 0.5557, 0.0933], ["H", "2i", 0.12, 0.5843, 0.7918], ["H", "2i", 0.107, 0.9451, 0.5825], ["H", "2i", 0.3876, -0.0026, 0.6839], ["H", "2i", 0.4066, 0.6471, 0.5173], ["H", "2i", 0.4517, 0.7548, 0.1832], ["S", "2i", 0.2049, 0.0825, 0.1815], ["S", "2i", 0.2477, 0.1642, 0.9435]], "relaxed_in": "r²SCAN+rVV10", "starting_structure": "a measured one from the Crystallography Open Database"}, "ground_state": {"method": "r²SCAN+rVV10", "program": "dft", "energy_above_hull_meV_per_atom": 201, "magnetic_order": "none"}, "notes_on_the_results": {"notes": ["Holes, whose edge lies at the zone-boundary point k = (0, 0, 0.5): 7.02 mₑ at 4° from a, 61 at 3° from b and 600 normal to the ab plane, with a harmonic mean of 18.7. Their density-of-states mass, with all bands and valleys, is 11.2 mₑ. At the edge's own wavevector, the next band lies 0.12 eV lower. Among the states within 0.1 eV of the edge, that vertical distance falls to about 0.03 eV.", "HSE06 puts the valence top at zone-boundary point k = (0.5, −0.5, 0), so the holes' masses may differ from these.", "The gap of these bands, 1.09 eV, is well under HSE06's with spin–orbit coupling, 2.39, so their edges may be other states than the real ones, or have other shapes.", "The remaining notes are on the crystal's structure and ground state.", "In our tests on crystals of molecules, so narrow a gap in r²SCAN+rVV10 was typically 40 to 50% narrower than HSE06's."], "on_the_method": {"known_error": "We have no test on crystals of molecules or on bands as narrow as its electrons' and holes', whose masses depend strongly on the functional, and whose real carriers often hop as small polarons."}}, "run_times": {"this_property": ["r²SCAN+rVV10 single point with band energies, 6 runs (45 atoms, 24 k-points): from 6 s (bands at 1 k-point) to 81 s (bands at 320 k-points) on 16 vCPUs, summing to 5.1 min.", "BoltzTraP2, band interpolation and Boltzmann transport (45 atoms, 6 bands, 537 irreducible k-points): 4 s on 4 vCPUs (AMD EPYC).", "Together these used 81 vCPU-minutes."]}}